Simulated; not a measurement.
{"formula": "Ca3SnS4", "space_group": "P4/mmm", "property": "large polarons", "method": {"name": "r²SCAN, by Fröhlich's model and Feynman's solution of it, from the band masses, the Born charges and the vibrations at Γ", "program": "dft", "known_error": "In our tests on six simple semiconductors and halides, the electrons' coupling lay within 20% of the value that follows from measurements in five (listed by Devreese, arXiv:cond-mat/0004497) and was half of it in CuCl (whose measured phonon we took from memory), and holes, edges of d or f bands and compounds of Pb, Bi or Po weren't tested."}, "notes": ["The values leave out spin–orbit coupling."], "caution": "Some of these results are doubtful; see the notes after them.", "structure": {"cell": {"a": 4.05, "c": 11.494}, "sites": [["Ca", "1a", 0, 0, 0], ["Ca", "2h", 0.5, 0.5, 0.2491], ["Sn", "1b", 0, 0, 0.5], ["S", "1c", 0.5, 0.5, 0], ["S", "1d", 0.5, 0.5, 0.5], ["S", "2g", 0, 0, 0.2468]], "relaxed_in": "r²SCAN", "starting_structure": "a calculated one from the Alexandria database"}, "values": {"electron_frohlich_coupling": null, "electron_polaron_binding_meV": null, "electron_polaron_mass_m_e": null, "hole_frohlich_coupling": null, "hole_polaron_binding_meV": null, "hole_polaron_mass_m_e": null, "mean_longitudinal_polar_phonon_meV": null}, "ground_state": {"method": "r²SCAN", "program": "dft", "energy_above_hull_meV_per_atom": 34, "magnetic_order": "none"}, "notes_on_the_results": {"notes": ["A vibration at Γ is imaginary, at 43i cm⁻¹, so the crystal would distort. That vibration's kinetic energy is 79% S and 20% Sn. The model can't be solved with that vibration. ε∞, which doesn't depend on the vibrations, is 9.40.", "The remaining notes are on the crystal's structure and ground state.", "At its size, the gap in r²SCAN is typically 20 to 40% too narrow, by our tests, and can be under half the real one."]}, "run_times": {"this_property": ["r²SCAN DFPT Γ-point phonons, permittivity and Born charges with their ground state (8 atoms, 196 k-points, 507-point k-mesh for the density and further k-points of its own for the field's response): 2.1 min on 16 vCPUs (Intel Xeon).", "r²SCAN single point with band energies, 2 runs (8 atoms, 50 k-points, bands at 56 k-points): 10 to 11 s each on 4 vCPUs (AMD EPYC).", "Together these used 35 vCPU-minutes."]}}